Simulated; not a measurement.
{"formula": "BiPS4", "space_group": "Ibca", "property": "the band gap in LAK, TASK, mTASK or HLE17, semilocal stand-ins for a hybrid", "method": {"name": "a meta-GGA made for gaps, starting from the crystal as relaxed in r²SCAN+rVV10", "program": "VASP 6.6.1", "settings": {"functional": "TASK"}, "run_in": "TASK", "in_general": "Each meta-GGA is self-consistent on the ground state's structure and magnetic order, without spin–orbit coupling. Against measured gaps, our mean signed errors for s–p semiconductors and for insulators over 4.5 eV were: TASK +0.1 and −0.5 eV, mTASK +0.4 and +0.5, LAK −0.2 and −2.4, HLE17 −0.3 and −1.7, and r²SCAN −0.6 and −2.5. All were low for oxides with empty d shells, and TASK averaged −0.7 in oxides and fluorides. VASP gives the levels, and our own scripts find the band edges. Any check in GPAW calls Libxc through a wrapper of our own for LAK and HLE17, and makes some of its PAW files afresh.", "caveats": ["With Tl, Pb or Bi, TASK's gaps lay 0.9 eV over the measured ones on average in our 15 tests, partly for want of spin–orbit coupling."]}, "notes": ["With Tl, Pb or Bi, TASK's gaps lay 0.9 eV over the measured ones on average in our 15 tests, partly for want of spin–orbit coupling."], "values": {"band_gap_in_TASK_in_eV": 2.31, "excess_of_the_least_direct_gap_over_the_band_gap_in_TASK_in_eV": 0}, "structure": {"cell": {"a": 11.058, "b": 10.6, "c": 19.535}, "sites": [["Bi", "8e", 0, 0.25, 0.1059], ["Bi", "8e", 0, 0.25, 0.3624], ["P", "8c", 0.0366, 0, 0.25], ["P", "8d", 0.25, 0.2814, 0], ["S", "16f", 0.0707, 0.0046, 0.6646], ["S", "16f", 0.0958, 0.1108, 0.4964], ["S", "16f", 0.1409, 0.1584, 0.2578], ["S", "16f", 0.2404, 0.1738, 0.0864]], "relaxed_in": "r²SCAN+rVV10", "starting_structure": "a measured one from the Crystallography Open Database"}, "notes_on_the_results": {"notes": ["Band gap in TASK, by VASP, on the structure that r²SCAN+rVV10 gave: 2.31 eV, direct, at the zone-boundary point k = (0, 0, 1). Here k is in the reciprocal axes of the conventional cell.", "Band gap in r²SCAN+rVV10 itself, by our DFT code in the ground state: 1.78 eV, direct, at the zone-boundary point k = (0, 0, 1)."]}, "run_times": {"this_calculation": ["VASP, TASK ground state and band-edge search (48 atoms, 12 k-points): 62 min on 16 vCPUs (AMD EPYC)."]}}